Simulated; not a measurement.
{"formula": "LiSnS2", "space_group": "R-3m", "property": "relaxed structure and formation energy", "method": {"name": "r²SCAN", "program": "dft", "known_error": "On compounds other than oxides and halides in our tests, it missed measured formation enthalpies by 0.06 eV per atom and volumes by 1.6% on average. Its competing phases and elements may have used any of our builds. Put on one zero, their energies agreed within 0.13 meV per atom in nine of ten, but about one magnetic run in fifty ended in another state."}, "notes": ["A learned potential took the relaxation's first steps, and DFT finished it. No distortion of lower symmetry was looked for, except any that an order of spins or orbitals brings, so the crystal may be unstable against one.", "The values with spin–orbit coupling rest on a further run, with no atom moved. All the others leave it out.", "The hull is built from a list of measured and predicted phases of these elements, in the same method. Most of those were relaxed by a learned potential and then loosely by DFT, which in a few left the potential's cell as it was.", "The states at the Fermi level are averaged over about 0.1 eV.", "The formation energy is relative to bcc Li, grey Sn and orthorhombic S₈.", "A real form can lie above another if it is made at high pressure or temperature. DFT can also misrank two forms, as r²SCAN puts rutile above anatase, and hcp Co above bcc."], "values": {"formation_energy_eV_per_atom": -0.815, "energy_above_hull_meV_per_atom": 97, "cohesive_energy_eV_per_atom": 3.5, "band_gap_eV": 0.0, "states_at_fermi_level_per_eV_per_atom": 0.35, "unenhanced_sommerfeld_coefficient_mJ_per_K2_per_mol_of_atoms": 0.83, "density_g_per_cm3": 4.05, "volume_Å3_per_atom": 19.45, "magnetic_order": "none", "formation_energy_with_spin_orbit_eV_per_atom": -0.809, "band_gap_with_spin_orbit_eV": 0.0, "states_at_fermi_level_with_spin_orbit_per_eV_per_atom": 0.35, "dimensions_of_bonding": 3, "is_polar": false, "nearest_neighbours_Å": {"Li–S": 2.67, "Sn–S": 2.71}, "neighbours": {"Li": "6 S at 2.67 Å [LiS₆ octahedron]", "Sn": "6 S at 2.71 Å [SnS₆ octahedron]", "S": "3 Li at 2.67 Å and 3 Sn at 2.71 Å"}, "shortest_distances_of_other_pairs_Å": {"Li–Li": 3.79, "Sn–Sn": 3.79, "Li–Sn": 3.82}, "lowest_mixture_of_other_formulas": [{"formula": "Li2SnS3", "space_group": "Cc", "share_of_atoms": 0.75, "formation_energy_eV_per_atom": -1.052, "structure_is_by_analogy": true}, {"formula": "SnS", "space_group": "Pnma", "share_of_atoms": 0.25, "formation_energy_eV_per_atom": -0.488, "structure_is_from": "the Materials Project"}], "energy_above_that_mixture_meV_per_atom": 97}, "structure": {"cell": {"a": 3.785, "c": 18.804}, "sites": [["Li", "3a", 0, 0, 0], ["Sn", "3b", 0, 0, 0.5], ["S", "6c", 0, 0, 0.2521]], "relaxed_in": "r²SCAN", "before_relaxation": {"source": "a calculated one from the Materials Project", "space_group": "R-3m", "cell": {"a": 3.802, "c": 18.916}, "sites": [["Li", "3a", 0, 0, 0], ["Sn", "3b", 0, 0, 0.5], ["S", "6c", 0, 0, 0.2533]]}}, "notes_on_the_results": {"notes": ["Through its 6 S, Li shares edges with 6 Li and 6 Sn, and corners with 6 Sn. Through its 6 S, Sn shares edges with 6 Li and 6 Sn, and corners with 6 Li.", "Another structure of this formula, one from Alexandria in space group I-42m, lies 33 meV per atom below the crystal. That structure has a formation energy of −0.848 eV per atom and 21.9 Å³ per atom, and is listed with 8 atoms in its primitive cell. On its own mesh of k-points, that structure's gap is 1.9 eV in r²SCAN.", "The Li₂SnS₃ in the mixture lies 8 meV per atom below a measured form, which is in space group C2/c (COD 4002128).", "The relaxed crystal is itself among the listed phases, one from the Materials Project, and the Materials Project or the COD lists a sample in its space group.", "No lower state came from starting with parallel or opposed spins."]}, "run_times": {"relaxation_and_ground_state": ["r²SCAN single point, 6 runs: from 5 s (4 atoms, 512 k-points, light settings) to 9 s (8 atoms, 256 k-points, spin-polarised, light settings) on 4 vCPUs (AMD EPYC), summing to 41 s.", "r²SCAN single point, 2 runs (8 atoms, spin-polarised, light settings): 6 s (250 k-points) and 8 s (256 k-points) on 16 vCPUs (AMD EPYC).", "r²SCAN relaxation (4 atoms, 500 k-points, 4 steps): 8 s on 4 vCPUs (AMD EPYC).", "r²SCAN relaxation (4 atoms, 2,916 k-points, 5 steps): 13 s on 16 vCPUs (AMD EPYC).", "r²SCAN single point with band energies (4 atoms, 784 k-points, bands at 300 k-points): 10 s on 4 vCPUs (AMD EPYC).", "r²SCAN single point with density of states (4 atoms, 2,025 k-points): 12 s on 4 vCPUs (AMD EPYC).", "r²SCAN+SOC single point with density of states (4 atoms, 2,025 k-points): 9 s on 16 vCPUs (AMD EPYC).", "Together these used 14 vCPU-minutes."]}}